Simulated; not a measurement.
{"formula": "SrIrInSn", "space_group": "R3m", "property": "Mössbauer parameters", "of": {"nucleus": "193Ir"}, "method": {"name": "r²SCAN", "program": "dft", "known_error": "These runs use's own PAW data, which differ from the ground state's."}, "notes": ["Spin–orbit coupling is left out, which can move the gradients at and beside Ir, In and Sn. In our tests it moved some heavy elements' by next to nothing, and Bi's in Bi₂Se₃ by over half."], "values": {"sites": {"Ir": {"isomer_shift_mm_per_s": -0.06, "quadrupole_splitting_mm_per_s": 2.83, "Vzz_1e21_V_per_m2": 18.3, "asymmetry": 0, "Vzz_axis": "along c"}}}, "structure": {"cell": {"a": 4.57, "c": 17.328}, "sites": [["Sr", "3a", 0, 0, 0], ["Ir", "3a", 0, 0, 0.1837], ["In", "3a", 0, 0, 0.7915], ["Sn", "3a", 0, 0, 0.549]], "relaxed_in": "r²SCAN", "starting_structure": "a calculated one from the Alexandria database"}, "ground_state": {"method": "r²SCAN", "program": "dft", "energy_above_hull_meV_per_atom": 85, "magnetic_order": "none"}, "notes_on_the_results": {"notes": ["The parameters are for atoms at rest. Velocities are for the γ ray of 73 keV. The splitting has the sign of eQVzz, for the ground level's tabulated quadrupole moment Q of +751 mb (Stone, IAEA, INDC(NDS)-0833, 2021).", "By Löwdin's projections in the DFT code, Ir's d orbitals hold 8.26 electrons, and dxy + dx²−y² − (dxz + dyz)/2 − dz² is −0.12, with z along the axis of Vzz. These counts move charge from anions to cations, so they compare only between sites with like neighbours, and to about 0.03 electron. A positive imbalance makes Vzz more positive, but uneven p orbitals, which aren't counted, often outweigh it.", "The isomer shift is against Ir metal, from the density at the nucleus by a straight line that is fitted to the measured shifts of 7 sites. So few sites make the known error itself unsure, and five of them are complex ions, which we calculated in salts of our own choice."]}, "run_times": {"this_property": ["r²SCAN single point with electric field gradients (4 atoms, 12,348 k-points): 89 s on 4 vCPUs (Intel Xeon).", "r²SCAN single point with electric field gradients on a coarser k-mesh as a check (4 atoms, 5,324 k-points): 73 s on 4 vCPUs (Intel Xeon).", "r²SCAN single point (4 atoms, 2,646 k-points): 65 s on 4 vCPUs (Intel Xeon).", "Together these used 15 vCPU-minutes."]}}